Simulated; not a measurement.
{"formula": "Cu2HgSiSe3S", "space_group": "Cm", "property": "point defect", "of": {"defect": "F on Se's site", "site": ["Se", "2a", 0.6435, 0, 0.2122]}, "method": {"name": "r²SCAN supercell at one k-point, searched from several starting structures in PBEsol, corrected for its size, and set against HSE06's band edges", "program": "VASP 6.6.1, with our DFT code for the band edges and the permittivity, and pydefect 0.10.1 for the correction", "known_error": "Twenty donors' levels were 0.15 eV from measured ones on average, but the seven deeper than 0.1 eV were 0.4 off and the worst 1.4; formation energies were 0.5 eV off for Schottky and Frenkel pairs, nearly all in halides, and a like calculation of neutral oxygen vacancies was 0.8 eV off."}, "notes": ["F₂ is taken as no richer than at 1000 K and 1 bar, and all else is at 0 K.", "Only the nearest neighbours are listed, so longer bonds may be left out.", "The remaining notes are on the crystal's structure and ground state.", "r²SCAN puts Cu's and Ag's filled d levels too high, so such a compound's gap is typically 0.6 to 1.1 eV too narrow, and can close."], "caution": "Some of these results are doubtful; see the notes after them.", "values": {"host_band_gap_eV": 1.08, "stable_charges": [1, -1], "transition_levels": [{"charges": "+1/-1", "above_valence_band_eV": 0.89, "below_conduction_band_eV": 0.19}], "formation_energy_with_fermi_level_at_valence_band_top_eV": {"+1": 0.47, "-1": 2.24}, "formation_energy_with_fermi_level_in_mid_gap_eV": 1.0, "growth_for_these_energies": {"favours_the_defect": "most", "chemical_potentials_from_elements_at_0_K_eV": {"F": -4.09, "Se": -0.52}, "in_equilibrium_with": ["the phases into which the crystal would decompose, in its place", "elemental Hg", "solid Hg₂SiSe₄ (structure by analogy)", "solid SiF₄ from the Materials Project"]}}, "structure": {"cell": {"a": 8.026, "b": 8.051, "c": 6.669, "beta": 126.51}, "sites": [["Cu", "4b", 0, 0.2351, 0], ["Hg", "2a", 0.501, 0, 0.4883], ["Si", "2a", 1.0006, 0, 0.4774], ["Se", "2a", 0.6435, 0, 0.2122], ["Se", "4b", 0.1289, 0.2204, 0.7511], ["S", "2a", 0.0912, 0, 0.2314]], "relaxed_in": "r²SCAN", "starting_structure": "a calculated one from the Open Quantum Materials Database"}, "ground_state": {"method": "r²SCAN", "program": "our DFT code", "energy_above_hull_meV_per_atom": 11, "magnetic_order": "none"}, "notes_on_the_results": {"notes": ["Charges from +1 to −1 were calculated, in a supercell of 48 atoms whose images lie 10.5 Å apart. There, at one mean-value k-point, away from Γ, VASP relaxed 13 defect structures with PBEsol, and then, with r²SCAN, the best at each charge that the defect held. A relaxation stops, often at its first step in the second functional, once it is predicted to gain under 4 meV more in the first or 8 meV in the second, and that gain is counted. One that runs out of steps may have up to 50 meV left. The size correction (after Kumagai and Oba) uses a static permittivity of 11.7 to 16.2 by axis, from our DFT code's perturbation theory with r²SCAN. That functional gives this crystal a direct gap of only 0.37 eV, so the permittivity is a rough one, from a coarse k-mesh that avoids the points of high symmetry. Of two sites it is on the one that is lowest at a charge of +1, by 0.11 eV in PBEsol. Its other charges were started only there, and on another site its levels may differ.", "Aligned by the mean electrostatic potential, HSE06's valence-band top lies 0.57 eV below r²SCAN's, and its conduction-band bottom 0.13 eV above r²SCAN's, whose gap is 0.37 eV with the supercell's settings. These values leave out spin–orbit coupling, which narrows the ground state's gap by 0.02 eV. Unless it is said below, a deep level stays put while those edges move, so its depth changes by that edge's shift.", "The level (+1/−1) takes more than one electron at once (negative U), and there the charge 0 lies 0.18 eV higher by a hydrogen-like estimate.", "At a charge of +1, it has 1 Si at 1.61 Å, where Se had 1 Si at 2.30 Å, 2 Cu at 2.44 Å and 1 Hg at 2.68 Å (of which 2 Cu are now 3.46 to 3.54 Å away and 1 Hg is now 3.47 Å away), and lies 0.8 Å off the site. At a charge of −1, it has 1 Si at 1.61 Å and 1 Hg at 2.62 Å, where Se had 1 Si at 2.30 Å, 2 Cu at 2.44 Å and 1 Hg at 2.68 Å (of which 2 Cu are now 3.31 to 3.37 Å away), and lies 1.1 Å off the site, and one Hg atom has moved 1.6 Å towards the defect's site.", "These energies put the crystal 11 meV per atom above its competing phases of other formulas, which is within the functional's error, so it is taken as level with them, which narrows the chemical potentials' range or fixes them."]}, "run_times": {"this_property": ["Our DFT code, r²SCAN single point (8 atoms, 60 k-points): 10 s on 4 vCPUs (AMD EPYC).", "Our DFT code, HSE06 single point with band energies (8 atoms, 100 k-points, bands at 3 k-points): 93 s on 16 vCPUs (AMD EPYC).", "Our DFT code, r²SCAN single point with band energies (8 atoms, 5×5×5 k-mesh, bands at 4 k-points): 16 s on 4 vCPUs (AMD EPYC).", "Our DFT code, r²SCAN DFPT permittivity and Born charges with their ground state (8 atoms, 60 k-points): 2.7 min on 16 vCPUs (AMD EPYC).", "Our DFT code, r²SCAN DFPT Γ-point phonons with their ground state (8 atoms, 60 k-points): 16 min on 16 vCPUs (AMD EPYC).", "pydefect, finite-size charge corrections, 12 runs: 2 to 4 s each on 4 vCPUs (Intel Xeon), summing to 31 s.", "Its runs, timed or not, include those on the perfect crystal, and any on an element, but not those behind its hull of competing phases."]}}